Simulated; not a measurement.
{"formula": "Ca2LaMg", "space_group": "I4/mmm", "property": "magnetic moments under pressure", "method": {"name": "r²SCAN, from cells of slightly less and more volume with the shape and atoms relaxed, at 0 K", "program": "dft", "known_error": "In our tests of r²SCAN on three strongly magnetic metals, the net moment's fall with pressure was within 12% of the measured one in two of them, but three times too small in YFe₂, and in 29 crystals whose d ln m/d ln V was 1 or more, another meta-GGA found no magnetic order in half, and typically differed by a factor of two in the rest."}, "caution": "The crystal's structure or ground state is in some doubt; see the notes after the results.", "structure": {"cell": {"a": 5.678, "c": 18.38}, "sites": [["Ca", "4c", 0, 0.5, 0], ["Ca", "4e", 0, 0, 0.1463], ["La", "4e", 0, 0, 0.3538], ["Mg", "4d", 0, 0.5, 0.25]], "relaxed_in": "r²SCAN", "starting_structure": "a calculated one from the Alexandria database"}, "values": {"log_moment_slope_with_log_volume": 0.68, "hydrostatic_bulk_modulus_GPa": 23.7}, "ground_state": {"method": "r²SCAN", "program": "dft", "energy_above_hull_meV_per_atom": 18, "magnetic_order": "antiferromagnetic"}, "notes_on_the_results": {"notes": ["With 2% less and more volume (steps of 0.02 in ln V), and the shape and atoms relaxed, in the same magnetic order, the pressure changes by +0.49 and −0.46 GPa, which is a bulk modulus of 23.7 GPa. Each 1% of volume changes a by 0.29% and c by 0.41%.", "The integral of the spin density's size, which is 0.52 μB per atom, changes by −1.40% when squeezed and by +1.33% when stretched, so d ln m/d ln V is 0.68.", "The remaining notes are on the crystal's structure and ground state.", "Only some starts reach its moments, and DFT often gives such a metal moments that the real one lacks, so this one's may not be real.", "In its magnetic order, a distortion strains the crystal by up to 0.7%, which is averaged out in the structure that is given."]}, "run_times": {"this_property": ["r²SCAN relaxation in a fixed cell, 6 runs (16 atoms, 160 k-points, spin-polarised): from 40 s (1 step) to 79 s (4 steps) on 16 vCPUs (AMD EPYC), summing to 5.6 min."]}}